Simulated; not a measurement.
{"formula": "MgCdTeSe", "space_group": "Cc", "property": "relaxed structure and formation energy", "method": {"name": "r²SCAN+rVV10", "program": "dft", "known_error": "On compounds with a large volume per atom in our tests, it missed measured formation enthalpies by 0.06 eV per atom and volumes by 1.7% on average. Its competing phases and elements may have used any of our builds. Put on one zero, their energies agreed within 0.13 meV per atom in nine of ten, but about one magnetic run in fifty ended in another state."}, "notes": ["A learned potential took the relaxation's first steps, and DFT finished it. No distortion of lower symmetry was looked for, except any that an order of spins or orbitals brings, so the crystal may be unstable against one.", "The values with spin–orbit coupling rest on a further run, with no atom moved. All the others leave it out.", "The hull is built from a list of measured and predicted phases of these elements, in the same method. Most of those were relaxed by a learned potential and then loosely by DFT, which in a few left the potential's cell as it was.", "Our list of phases has no other structure of this formula, so none was compared.", "The gap in r²SCAN+rVV10 is typically 20 to 30% too narrow, by our tests.", "With spin–orbit coupling a gap in r²SCAN+rVV10 is usually too narrow, so it needn't be nearer the real one than the gap without."], "structure": {"cell": {"a": 8.828, "b": 8.826, "c": 7.632, "beta": 125.17}, "sites": [["Mg", "4a", 0, 0.1096, 0], ["Cd", "4a", 0.0245, 0.3659, 0.4991], ["Te", "4a", 0.3841, 0.1302, 0.2493], ["Se", "4a", 0.3933, 0.3793, 0.7497]], "relaxed_in": "r²SCAN+rVV10", "before_relaxation": {"source": "a calculated one from the Open Quantum Materials Database", "space_group": "Cc", "cell": {"a": 8.918, "b": 8.925, "c": 7.701, "beta": 125.27}, "sites": [["Mg", "4a", 0, 0.1104, 0], ["Cd", "4a", 0.0236, 0.3654, 0.4996], ["Te", "4a", 0.3836, 0.1303, 0.2499], ["Se", "4a", 0.3938, 0.3805, 0.7497]]}}, "values": {"formation_energy_eV_per_atom": -0.92, "energy_above_hull_meV_per_atom": 74, "cohesive_energy_eV_per_atom": 3.01, "band_gap_eV": 1.97, "gap_is_direct": true, "least_direct_gap_eV": 1.97, "density_g_per_cm3": 4.69, "volume_Å3_per_atom": 30.38, "magnetic_order": "none", "formation_energy_with_spin_orbit_eV_per_atom": -0.915, "band_gap_with_spin_orbit_eV": 1.81, "least_direct_gap_with_spin_orbit_eV": 1.81, "dimensions_of_bonding": 3, "is_polar": true, "nearest_neighbours_Å": {"Mg–Se": 2.57, "Cd–Se": 2.66, "Mg–Te": 2.78}, "neighbours": {"Mg": "2 Se at 2.57 Å and 2 Te at 2.78 Å [MgSe₂Te₂ tetrahedron, angles 104 to 117°]", "Cd": "2 Se at 2.66 and 2.67 Å and 2 Te at 2.81 Å [CdSe₂Te₂ tetrahedron, angles 105 to 113°]", "Te": "2 Mg at 2.78 Å and 2 Cd at 2.81 Å", "Se": "2 Mg at 2.57 Å and 2 Cd at 2.66 and 2.67 Å"}, "lowest_mixture_of_other_formulas": [{"formula": "CdTe", "space_group": "F-43m", "share_of_atoms": 0.5, "formation_energy_eV_per_atom": -0.517, "structure_is_from": "the Materials Project"}, {"formula": "MgSe", "space_group": "Fm-3m", "share_of_atoms": 0.5, "formation_energy_eV_per_atom": -1.473, "structure_is_from": "the Materials Project"}], "energy_above_that_mixture_meV_per_atom": 74}, "notes_on_the_results": {"notes": ["Through its 2 Te and 2 Se, Mg shares corners with 4 Mg (Mg–Se/Te–Mg 110 to 113°) and 8 Cd. Through its 2 Te and 2 Se, Cd shares corners with 8 Mg and 4 Cd (Cd–Se/Te–Cd 106 to 109°).", "The formation energy is relative to hcp Mg, hcp Cd, trigonal Te and trigonal Se.", "No moments survive from a start with parallel spins.", "The band gap is direct, at Γ."]}, "run_times": {"relaxation_and_ground_state": ["The learned potential PET-MAD, first guess at the structure, which DFT may not use (8 atoms): 10 s on 4 vCPUs (AMD EPYC).", "r²SCAN+rVV10 single point, 3 runs (8 atoms): from 10 s (32 k-points) to 25 s (36 k-points, spin-polarised) on 4 vCPUs (AMD EPYC), summing to 59 s.", "r²SCAN+rVV10 relaxation (8 atoms, 36 k-points, 6 steps): 21 s on 4 vCPUs (AMD EPYC).", "r²SCAN+rVV10 single point with band energies (8 atoms, 36 k-points, bands at 106 k-points): 14 s on 16 vCPUs (AMD EPYC).", "r²SCAN+rVV10 single point with band energies (8 atoms, 36 k-points, bands at 5 k-points): 13 s on 4 vCPUs (AMD EPYC).", "r²SCAN+rVV10+SOC single point with band energies, 2 runs (8 atoms, 32 k-points): 15 s (bands at 10 k-points) and 18 s (with a search for the band edges over many further k-points) on 16 vCPUs (AMD EPYC).", "Together these used 19 vCPU-minutes."]}}